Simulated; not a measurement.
{"formula": "Ba8Y4CuW3O24", "space_group": "I4/mmm", "property": "band gap and magnetic moments under pressure", "method": {"name": "r²SCAN, from cells of slightly less and more volume with the shape and atoms relaxed, at 0 K", "program": "dft", "known_error": "In our tests of r²SCAN on nine mostly stiff crystals without moments, the gap's dE/d ln V was on average 1.0 eV from the measured one and its dE/dP 7 meV per GPa, though a soft crystal's error per GPa can be many times that, and those tests say nothing of a magnet's slopes."}, "notes": ["The slopes leave out spin–orbit coupling, which can change them.", "The remaining notes are on the crystal's structure and ground state.", "r²SCAN binds monovalent Cu in oxides too weakly against divalent Cu and the metal, by about 0.1 eV for each Cu atom in our test against measurement. So it makes Cu₂O unstable against CuO and Cu, though the real one is stable.", "r²SCAN can choose the wrong magnetic order, or give one to a crystal that really has none."], "caution": "Some of these results are doubtful; see the notes after them.", "structure": {"cell": {"a": 8.372, "c": 17.082}, "sites": [["Ba", "16m", 0.2319, 0.2319, 0.1183], ["Y", "4c", 0, 0.5, 0], ["Y", "4e", 0, 0, 0.2579], ["Cu", "2a", 0, 0, 0], ["W", "2b", 0, 0, 0.5], ["W", "4d", 0, 0.5, 0.25], ["O", "4e", 0, 0, 0.1352], ["O", "4e", 0, 0, 0.3888], ["O", "8g", 0, 0.5, 0.1355], ["O", "8i", 0.2424, 0, 0], ["O", "8j", 0.2692, 0.5, 0], ["O", "16n", 0, 0.2712, 0.2537]], "relaxed_in": "r²SCAN", "starting_structure": "a calculated one from the Materials Project"}, "values": {"gap_slope_with_pressure_meV_per_GPa": -64.7, "gap_slope_with_log_volume_eV": 8.72, "least_direct_gap_slope_with_log_volume_eV": null, "log_moment_slope_with_log_volume": null, "hydrostatic_bulk_modulus_GPa": 135}, "ground_state": {"method": "r²SCAN", "program": "dft", "energy_above_hull_meV_per_atom": 23, "band_gap_eV": 0.66, "band_gap_with_spin_orbit_eV": 0.63, "magnetic_order": "antiferromagnetic"}, "notes_on_the_results": {"notes": ["With 2% less and more volume (steps of 0.02 in ln V), and the shape and atoms relaxed, in the same magnetic order, the pressure changes by +2.83 and −2.57 GPa, which is a bulk modulus of 135 GPa. Each 1% of volume changes a by 0.31% and c by 0.37%.", "The r²SCAN gap changes by −174 meV when squeezed and by +175 meV when stretched, so dE/d ln V is 8.72 eV and dE/dP is −64.7 meV per GPa.", "The least direct gap is given no slope, since the cell folds the bands of a smaller one.", "The moments are too weak for a slope, at 0.028 μB per atom. From the squeezed cell to the stretched one, the integral of the spin density's size is 0.028, 0.028 and 0.028 μB per atom.", "Its elastic constants didn't settle whether the structure is mechanically stable, and these results are for it with its symmetry kept.", "The remaining notes are on the crystal's structure and ground state.", "Without a U, the gap in r²SCAN of a compound with moments on an open d shell can be several times too narrow."]}, "run_times": {"this_property": ["r²SCAN relaxation in a fixed cell, 6 runs (80 atoms, 48 k-points, spin-polarised): from 3.7 min (2 steps) to 6.6 min (5 steps) on 16 vCPUs (Intel Xeon), summing to 31 min.", "r²SCAN single point with band energies, 3 runs (80 atoms, 48 k-points, bands at 15 k-points, spin-polarised): 3.7 to 4.2 min each on 16 vCPUs (Intel Xeon), summing to 12 min.", "Together these used 11 vCPU-hours."]}}